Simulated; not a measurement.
{"material": "amorphous Hf₅₉Ti₂₃Zr₁₀Al₈ oxide", "family": "amorphous high-κ oxides", "design": {"base": "Hf", "second": "Al", "second_percent": 8, "third": "Zr", "third_percent": 10, "fourth": "Ti", "fourth_percent": 23, "nitrogen": 0}, "nominal_atomic_percent": {"Al": 2.7, "Hf": 19.93, "O": 66.22, "Ti": 7.77, "Zr": 3.38}, "method": "One cell of this glass, which learned potentials quenched from the melt and DFT then relaxed. One cell's values scatter about the glass's. Springs kept the hot anions from pairing. So fast a quench leaves more disorder than a real glass has, and the composition may really crystallise or unmix. VASP then calculated the cells in r²SCAN+rVV10 at one k-point, without spin. A cell counts as relaxed if no force is over 0.15 eV/Å. A learned potential proposes how the ions follow a strain or a field, and directions in which it slides are pinned. That can leave one cell's modulus a fifth too high. The moduli are Voigt's averages, an upper bound. Neighbours are counted within 1.32 times the cation's usual distance to its three nearest anions, and their means are over the cations. The mean bond length averages each kind of bond's median. The formation energy is from the elements' crystals and molecules, whose runs had their own cutoff and k-meshes, with no correction. The electrons' responses are plain r²SCAN's. The spectrum is of independent electrons on a finer mesh, with the empty bands raised by HSE06's shift. Tauc's line is fitted where α is 30,000 to 200,000 per cm, and no gap is given where it ends well below the cells' lowest transitions. The index is at 633 nm, from ε∞ in a finite field, with that spectrum's dispersion.", "check_against_measurements": {"summary": "Against measurements on dense films and bulk glasses of oxides and oxynitrides, this method's mean error, and its root-mean-square error in a change, were: density 1% low and 5% (45 cases); Young's modulus 18% low and 21% (29 cases); index 1% high and 3% (34 cases); dielectric constant κ 3% low and 37% (76 cases); Tauc gap 13% low and 23% (31 cases, and 1 with no value). Over amorphous materials of all sorts, they were 1% high and 2% for 50 bond lengths, and 1% high and 13% for 53 coordination numbers. No formation energy or thermal conductivity was compared.", "properties": {"density": {"bar": "met", "least_change_taken_as_resolved": "12%"}, "Young's modulus": {"bar": "missed, with an error in a change of 21% (23% among films), against a bar of 11% and 64% for predicting no change", "least_change_taken_as_resolved": "26%"}, "refractive index": {"bar": "missed, with an error in a change of 4.1% among films, against a bar of 3.5% and 19% for predicting no change", "least_change_taken_as_resolved": "7%"}, "dielectric constant κ": {"bar": "missed, with an error in a change of 37% (45% among films), against a bar of 15% and 90% for predicting no change", "least_change_taken_as_resolved": "57%"}, "Tauc gap": {"bar": "missed, with an error in a change of 23%, against a bar of 9% and 39% for predicting no change", "least_change_taken_as_resolved": "26%"}, "mean bond length": {"bar": "missed, with an error in a change of 2.7% among films, against a bar of 2% and 22% for predicting no change", "least_change_taken_as_resolved": "4%"}, "mean coordination number": {"bar": "missed, with an error in a change of 13% (15% among films), against a bar of 10% and 69% for predicting no change", "least_change_taken_as_resolved": "17%"}}}, "atoms_in_the_cell": {"Al": 2, "Hf": 20, "O": 65, "Ti": 8, "Zr": 3}, "density_g_per_cm3": 7.478, "youngs_modulus_gpa": 147.602, "mean_coordination": 6.152, "mean_bond_length_angstrom": 2.058, "formation_energy_ev_per_atom": -3.589, "bulk_modulus_gpa": 132.18, "shear_modulus_gpa": 56.17, "failures": [], "structure_from_the_learned_potential": {"cubic_cell_side_angstrom": 10.602, "positions_angstrom": {"Al": [[7.243, 4.739, 2.267], [7.878, 4.203, 5.523]], "Hf": [[2.375, 9.999, 1.605], [7.7, 10.107, 0.602], [8.149, 7.711, 6.785], [2.001, 2.969, 9.398], [5.652, 9.772, 4.02], [5.595, 8.108, 8.788], [2.711, 7.074, 3.249], [2.938, 6.265, 7.828], [9.425, 10.403, 3.792], [10.552, 1.956, 5.985], [0.129, 1.714, 1.952], [5.229, 3.309, 7.152], [5.331, 7.614, 1.43], [10.164, 7.764, 10.161], [4.77, 1.021, 9.819], [2.344, 4.494, 5.244], [3.14, 1.426, 4.202], [3.621, 3.689, 1.776], [10.25, 0.735, 9.008], [7.211, 0.527, 6.709]], "O": [[1.704, 8.278, 4.335], [3.584, 4.496, 6.882], [9.952, 3.496, 1.45], [9.556, 7.075, 8.36], [5.33, 10.274, 5.935], [7.068, 9.293, 7.679], [1.68, 2.608, 5.169], [5.651, 3.754, 2.273], [3.722, 7.474, 9.504], [1.315, 6.876, 1.55], [4.685, 7.929, 3.76], [2.389, 8.138, 7.33], [4.211, 9.864, 8.374], [6.983, 6.75, 8.272], [1.052, 9.967, 8.221], [3.38, 8.259, 1.585], [6.932, 2.633, 6.0], [8.874, 5.773, 2.772], [1.13, 9.142, 0.082], [6.784, 7.795, 5.168], [7.537, 3.809, 3.797], [1.854, 4.392, 0.9], [9.332, 8.431, 3.582], [2.222, 1.974, 2.392], [7.608, 4.494, 0.514], [10.016, 1.893, 3.835], [9.937, 5.866, 0.22], [5.64, 4.141, 8.894], [9.857, 8.42, 6.217], [8.378, 4.514, 8.688], [3.702, 10.34, 3.182], [5.838, 6.537, 10.432], [2.879, 4.92, 9.377], [5.956, 9.03, 10.546], [3.515, 1.998, 8.279], [9.144, 9.772, 9.781], [3.26, 10.449, 10.496], [9.023, 2.077, 9.934], [3.776, 3.452, 3.843], [7.633, 10.521, 4.775], [0.679, 10.407, 2.558], [6.436, 0.97, 0.223], [0.25, 4.116, 9.121], [1.439, 5.328, 3.629], [9.532, 3.653, 6.128], [3.634, 5.988, 4.718], [0.102, 0.061, 5.328], [4.735, 7.054, 6.996], [3.789, 2.563, 0.146], [5.534, 1.313, 3.627], [0.854, 2.037, 7.831], [0.944, 1.582, 10.509], [4.34, 2.085, 5.769], [6.734, 9.069, 2.383], [8.608, 8.052, 0.964], [9.089, 0.951, 7.283], [8.917, 0.486, 1.887], [5.834, 1.36, 7.981], [2.656, 0.108, 5.819], [1.276, 5.555, 6.684], [1.419, 7.06, 9.402], [6.522, 6.386, 2.514], [8.467, 5.796, 6.169], [5.961, 4.812, 5.598], [3.858, 5.813, 1.584]], "Ti": [[5.774, 3.023, 4.058], [6.836, 5.269, 9.526], [8.174, 7.505, 2.65], [2.498, 6.147, 0.199], [2.329, 9.012, 9.185], [5.328, 6.635, 5.318], [3.992, 0.502, 6.962], [9.255, 3.815, 10.233]], "Zr": [[1.105, 9.045, 6.079], [0.087, 5.292, 2.016], [9.994, 5.222, 7.563]]}}, "structure_relaxed_by_dft": {"cubic_cell_side_angstrom": 10.571, "positions_angstrom": {"Al": [[7.212, 4.73, 2.258], [7.863, 4.188, 5.503]], "Hf": [[2.363, 9.994, 1.603], [7.668, 10.087, 0.603], [8.129, 7.692, 6.762], [1.999, 2.954, 9.384], [5.648, 9.727, 4.029], [5.585, 8.089, 8.753], [2.705, 7.047, 3.221], [2.943, 6.239, 7.789], [9.406, 10.358, 3.786], [10.523, 1.938, 5.973], [0.106, 1.708, 1.946], [5.224, 3.303, 7.134], [5.298, 7.611, 1.425], [10.129, 7.75, 10.132], [4.778, 1.017, 9.799], [2.339, 4.471, 5.223], [3.136, 1.412, 4.192], [3.586, 3.685, 1.775], [10.229, 0.725, 8.99], [7.19, 0.531, 6.692]], "O": [[1.697, 8.263, 4.295], [3.577, 4.474, 6.853], [9.915, 3.49, 1.449], [9.517, 7.056, 8.339], [5.312, 10.255, 5.927], [7.051, 9.265, 7.658], [1.684, 2.59, 5.166], [5.619, 3.749, 2.264], [3.714, 7.452, 9.469], [1.306, 6.861, 1.534], [4.668, 7.895, 3.731], [2.402, 8.114, 7.311], [4.211, 9.835, 8.354], [6.965, 6.717, 8.233], [1.066, 9.938, 8.197], [3.363, 8.253, 1.577], [6.932, 2.621, 5.997], [8.822, 5.753, 2.751], [1.125, 9.124, 0.091], [6.753, 7.81, 5.132], [7.518, 3.792, 3.778], [1.832, 4.373, 0.882], [9.308, 8.387, 3.576], [2.212, 1.968, 2.385], [7.574, 4.477, 0.512], [9.982, 1.89, 3.841], [9.905, 5.843, 0.211], [5.591, 4.143, 8.881], [9.848, 8.385, 6.203], [8.346, 4.491, 8.655], [3.701, 10.301, 3.179], [5.837, 6.545, 10.399], [2.866, 4.9, 9.335], [5.926, 9.041, 10.503], [3.514, 1.988, 8.261], [9.123, 9.728, 9.757], [3.254, 10.428, 10.461], [8.997, 2.049, 9.924], [3.759, 3.438, 3.837], [7.618, 10.483, 4.771], [0.68, 10.381, 2.585], [6.433, 1.008, 0.255], [0.242, 4.094, 9.095], [1.435, 5.301, 3.607], [9.507, 3.646, 6.115], [3.625, 5.968, 4.7], [0.101, 0.052, 5.325], [4.736, 7.035, 6.961], [3.781, 2.558, 0.152], [5.515, 1.296, 3.631], [0.869, 2.022, 7.82], [0.951, 1.558, 10.497], [4.335, 2.077, 5.761], [6.703, 9.056, 2.357], [8.567, 8.015, 0.956], [9.069, 0.941, 7.274], [8.903, 0.473, 1.886], [5.829, 1.365, 7.977], [2.652, 0.099, 5.795], [1.275, 5.542, 6.659], [1.413, 7.042, 9.37], [6.476, 6.367, 2.516], [8.441, 5.788, 6.127], [5.947, 4.79, 5.58], [3.834, 5.806, 1.573]], "Ti": [[5.756, 3.01, 4.037], [6.808, 5.257, 9.5], [8.131, 7.487, 2.646], [2.471, 6.124, 0.173], [2.337, 9.001, 9.163], [5.316, 6.616, 5.276], [3.968, 0.504, 6.953], [9.221, 3.796, 10.199]], "Zr": [[1.124, 9.012, 6.049], [0.074, 5.285, 2.015], [9.97, 5.204, 7.532]]}}, "run_times": ["melt and quench on the learned potential PET-MAD-S 1.6 (with VASP's single points, to correct its pressure), 6 runs (98 to 103 atoms): 6,968 to 8,003 s each on 4 vCPUs (AMD EPYC).", "r²SCAN+rVV10 relaxation in VASP, 6 runs (98 to 103 atoms): 439 to 1,124 s each on 16 vCPUs (AMD EPYC, Intel Xeon).", "r²SCAN response to a field in VASP, 4 runs (98 to 101 atoms): 966 to 1,904 s each on 16 vCPUs (AMD EPYC, Intel Xeon).", "r²SCAN+rVV10 force constants in VASP, 4 runs (98 to 101 atoms): 666 to 792 s each on 16 vCPUs (AMD EPYC, Intel Xeon).", "r²SCAN+rVV10 elastic constants in VASP, 6 runs (98 to 103 atoms): 1,108 to 2,405 s each on 16 vCPUs (AMD EPYC, Intel Xeon).", "HSE06 levels in VASP, 4 runs (98 to 101 atoms): 200 to 380 s each on 16 vCPUs (AMD EPYC, Intel Xeon).", "r²SCAN optical spectrum in VASP, 4 runs (98 to 101 atoms): 517 to 1,317 s each on 16 vCPUs (AMD EPYC, Intel Xeon)."]}